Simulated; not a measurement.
{"formula": "V2RuN", "space_group": "P6_3/mmc", "property": "plasma frequency and Fermi velocity", "method": {"name": "r²SCAN", "program": "The DFT code and BoltzTraP2 26.3.1", "known_error": "In our tests on 28 metals, its plasma frequencies missed the measured ones by 13% in the median and were mostly too high, most of all in the magnets Fe and FeSn, at 1.7 and 2.6 times the measured."}, "notes": ["BoltzTraP2 interpolated the bands from 1200 irreducible k-points. The sums over the Fermi surface are at 300 K, without spin–orbit coupling. The plasma frequency is Drude's, unscreened. All electrons are taken to have one mean free path λ, which isn't calculated. Correlations that make electrons heavier are left out."], "structure": {"cell": {"a": 2.829, "c": 12.829}, "sites": [["V", "4f", "1/3", "2/3", 0.5874], ["Ru", "2c", "1/3", "2/3", 0.25], ["N", "2a", 0, 0, 0]], "relaxed_in": "r²SCAN", "starting_structure": "a calculated one, made by putting other elements into a structure from the Materials Project or the Crystallography Open Database and relaxing it with the learned potential PET-OMat"}, "values": {"plasma_frequency_eV": 4.58, "rms_fermi_velocity_1e5_m_per_s": 3.97, "resistivity_times_mean_free_path_1e-16_ohm_m2": 9.79, "lowest_plasma_frequency_eV": 4.3, "highest_plasma_frequency_eV": 4.71, "resistivity_times_mean_free_path_along_best_axis_1e-16_ohm_m2": 9.38, "resistivity_times_mean_free_path_along_worst_axis_1e-16_ohm_m2": 10.7}, "ground_state": {"method": "r²SCAN", "program": "dft", "energy_above_hull_meV_per_atom": 48, "magnetic_order": "none"}, "notes_on_the_results": {"notes": ["The plasma frequency is 4.71 eV in the ab plane and 4.30 along c, with a root mean square of 4.58. On their own k-mesh, these sums have 0.57 states per eV and atom at the Fermi level.", "The resistivity times λ is 9.38 × 10⁻¹⁶ Ω m² in the ab plane and 10.7 along c, with a harmonic mean of 9.79."]}, "run_times": {"this_property": ["r²SCAN single point with band energies, 2 runs (8 atoms, 588 k-points): 13 s (bands at 90 k-points) and 13 s (bands at 168 k-points) on 4 vCPUs (AMD EPYC).", "r²SCAN single point with band energies, 5 runs (8 atoms, 588 k-points): from 7 s (bands at 510 k-points) to 16 s (bands at 1,200 k-points) on 16 vCPUs (AMD EPYC), summing to 50 s.", "BoltzTraP2, band interpolation and Boltzmann transport, 4 runs (8 atoms, 10 bands): from 10 s (168 irreducible k-points) to 27 s (1,200 irreducible k-points) on 4 vCPUs (AMD EPYC), summing to 60 s.", "Together these used 19 vCPU-minutes."]}}